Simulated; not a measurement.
{"formula": "ScPd9Bi2", "space_group": "P4/mmm", "property": "plasma frequency and Fermi velocity", "method": {"name": "r²SCAN", "program": "The DFT code and BoltzTraP2 26.3.1", "known_error": "In our tests on 28 metals, its plasma frequencies missed the measured ones by 13% in the median and were mostly too high, most of all in the magnets Fe and FeSn, at 1.7 and 2.6 times the measured."}, "notes": ["BoltzTraP2 interpolated the bands from 676 irreducible k-points. The sums over the Fermi surface are at 300 K, without spin–orbit coupling. The plasma frequency is Drude's, unscreened. All electrons are taken to have one mean free path λ, which isn't calculated. Correlations that make electrons heavier are left out."], "values": {"plasma_frequency_eV": 2.71, "rms_fermi_velocity_1e5_m_per_s": 3.58, "resistivity_times_mean_free_path_1e-16_ohm_m2": 26.6, "lowest_plasma_frequency_eV": 2.04, "highest_plasma_frequency_eV": 2.99, "resistivity_times_mean_free_path_along_best_axis_1e-16_ohm_m2": 22.0, "resistivity_times_mean_free_path_along_worst_axis_1e-16_ohm_m2": 45.2}, "structure": {"cell": {"a": 4.06, "c": 12.155}, "sites": [["Sc", "1a", 0, 0, 0], ["Pd", "1c", 0.5, 0.5, 0], ["Pd", "2e", 0, 0.5, 0.5], ["Pd", "2h", 0.5, 0.5, 0.3332], ["Pd", "4i", 0, 0.5, 0.1588], ["Bi", "2g", 0, 0, 0.3276]], "relaxed_in": "r²SCAN", "starting_structure": "a calculated one from the Alexandria database"}, "ground_state": {"method": "r²SCAN", "program": "dft", "energy_above_hull_meV_per_atom": 11, "magnetic_order": "none"}, "notes_on_the_results": {"notes": ["The plasma frequency is 2.99 eV in the ab plane and 2.04 along c, with a root mean square of 2.71. On their own k-mesh, these sums have 0.37 states per eV and atom at the Fermi level.", "The resistivity times λ is 22.0 × 10⁻¹⁶ Ω m² in the ab plane and 45.2 along c, with a harmonic mean of 26.6.", "The remaining notes are on the crystal's structure and ground state.", "Spin–orbit coupling takes the ground state's density of states at the Fermi level from 0.36 to 0.46 per eV per atom."]}, "run_times": {"this_property": ["r²SCAN single point with band energies (12 atoms, 256 k-points, bands at 50 k-points): 23 s on 4 vCPUs (AMD EPYC).", "r²SCAN single point with band energies, 6 runs (12 atoms, 256 k-points): from 11 s (bands at 112 k-points) to 30 s (bands at 320 k-points) on 16 vCPUs (AMD EPYC), summing to 2.2 min.", "BoltzTraP2, band interpolation and Boltzmann transport, 4 runs (12 atoms, 8 bands): from 4 s (50 irreducible k-points) to 6 s (676 irreducible k-points) on 4 vCPUs (AMD EPYC), summing to 20 s.", "Together these used 38 vCPU-minutes."]}}